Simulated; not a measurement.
{"material": "amorphous Al₅₃B₂₆Na₁₂Si₉ oxide", "family": "silicate glasses and oxynitrides", "design": {"base": "Al", "second": "Si", "second_percent": 9, "third": "B", "third_percent": 26, "fourth": "Na", "fourth_percent": 12, "nitrogen": 0}, "nominal_atomic_percent": {"Al": 21.86, "B": 10.72, "Na": 4.95, "O": 58.76, "Si": 3.71}, "method": "One cell of this glass, which learned potentials quenched from the melt and DFT then relaxed. One cell's values scatter about the glass's. Springs kept the hot anions from pairing. So fast a quench leaves more disorder than a real glass has, and the composition may really crystallise or unmix. VASP then calculated the cells in r²SCAN+rVV10 at one k-point, without spin. A cell counts as relaxed if no force is over 0.15 eV/Å. A learned potential proposes how the ions follow a strain or a field, and directions in which it slides are pinned. That can leave one cell's modulus a fifth too high. The moduli are Voigt's averages, an upper bound. Neighbours are counted within 1.32 times the cation's usual distance to its three nearest anions, and their means are over the cations. The mean bond length averages each kind of bond's median. The formation energy is from the elements' crystals and molecules, whose runs had their own cutoff and k-meshes, with no correction. The electrons' responses are plain r²SCAN's. The spectrum is of independent electrons on a finer mesh, with the empty bands raised by HSE06's shift. Tauc's line is fitted where α is 30,000 to 200,000 per cm, and no gap is given where it ends well below the cells' lowest transitions. The index is at 633 nm, from ε∞ in a finite field, with that spectrum's dispersion.", "check_against_measurements": {"summary": "Against measurements on dense films and bulk glasses of oxides and oxynitrides, this method's mean error, and its root-mean-square error in a change, were: density 1% low and 5% (45 cases); Young's modulus 18% low and 21% (29 cases); index 1% high and 3% (34 cases); dielectric constant κ 3% low and 37% (76 cases); Tauc gap 13% low and 23% (31 cases, and 1 with no value). Over amorphous materials of all sorts, they were 1% high and 2% for 50 bond lengths, and 1% high and 13% for 53 coordination numbers. No formation energy or thermal conductivity was compared.", "properties": {"density": {"bar": "met", "least_change_taken_as_resolved": "12%"}, "Young's modulus": {"bar": "missed, with an error in a change of 21% (23% among films), against a bar of 11% and 64% for predicting no change", "least_change_taken_as_resolved": "26%"}, "refractive index": {"bar": "missed, with an error in a change of 4.1% among films, against a bar of 3.5% and 19% for predicting no change", "least_change_taken_as_resolved": "7%"}, "dielectric constant κ": {"bar": "missed, with an error in a change of 37% (45% among films), against a bar of 15% and 90% for predicting no change", "least_change_taken_as_resolved": "57%"}, "Tauc gap": {"bar": "missed, with an error in a change of 23%, against a bar of 9% and 39% for predicting no change", "least_change_taken_as_resolved": "26%"}, "mean bond length": {"bar": "missed, with an error in a change of 2.7% among films, against a bar of 2% and 22% for predicting no change", "least_change_taken_as_resolved": "4%"}, "mean coordination number": {"bar": "missed, with an error in a change of 13% (15% among films), against a bar of 10% and 69% for predicting no change", "least_change_taken_as_resolved": "17%"}}}, "atoms_in_the_cell": {"Al": 21, "B": 10, "Na": 5, "O": 57, "Si": 4}, "density_g_per_cm3": 2.741, "youngs_modulus_gpa": 92.071, "mean_coordination": 4.35, "mean_bond_length_angstrom": 1.844, "formation_energy_ev_per_atom": -2.938, "static_dielectric_constant": 6.322, "refractive_index": 1.595, "tauc_gap_ev": 6.148, "bulk_modulus_gpa": 72.167, "shear_modulus_gpa": 35.76, "electronic_dielectric_constant": 2.51, "hse06_gap_between_levels_at_gamma_ev": 6.07, "failures": [], "structure_from_the_learned_potential": {"cubic_cell_side_angstrom": 10.321, "positions_angstrom": {"Al": [[7.227, 7.976, 0.711], [5.202, 6.102, 8.738], [2.593, 5.731, 6.931], [6.212, 0.475, 6.771], [0.332, 2.281, 9.732], [9.53, 8.192, 3.237], [8.07, 4.974, 7.572], [2.6, 1.343, 8.718], [6.907, 7.916, 7.718], [7.451, 6.653, 5.226], [4.068, 8.949, 1.548], [1.62, 7.026, 2.225], [4.586, 7.507, 5.737], [3.216, 0.546, 6.097], [7.012, 4.945, 10.221], [5.151, 0.681, 3.769], [0.197, 10.215, 5.638], [4.731, 6.039, 1.81], [6.294, 8.678, 3.223], [0.256, 6.234, 4.864], [8.505, 0.657, 3.45]], "B": [[7.028, 2.417, 0.825], [9.049, 6.166, 9.966], [2.849, 8.91, 7.379], [1.141, 3.765, 3.661], [1.531, 10.017, 0.363], [5.839, 4.862, 4.202], [0.935, 7.754, 7.03], [0.863, 4.192, 1.4], [1.989, 2.989, 7.195], [0.084, 8.091, 0.218]], "Na": [[1.73, 0.977, 2.886], [9.098, 10.041, 8.241], [5.231, 3.426, 6.75], [3.299, 4.163, 10.183], [8.554, 4.166, 3.144]], "O": [[8.957, 6.799, 4.364], [7.244, 9.418, 6.991], [1.789, 0.395, 5.136], [4.271, 1.905, 2.903], [4.562, 9.44, 3.204], [0.125, 7.898, 1.569], [7.906, 8.334, 2.479], [6.822, 0.081, 3.712], [2.569, 10.138, 7.87], [0.647, 9.197, 9.986], [7.981, 6.662, 6.937], [8.092, 9.449, 0.095], [7.531, 1.394, 1.616], [3.66, 8.969, 6.282], [6.764, 5.044, 5.195], [9.508, 9.68, 4.285], [3.825, 2.014, 9.705], [9.169, 1.44, 9.867], [0.778, 6.488, 6.535], [6.499, 4.8, 8.437], [8.653, 2.179, 4.347], [8.868, 3.784, 6.606], [1.126, 5.47, 1.682], [5.661, 7.843, 1.639], [7.368, 3.691, 1.067], [5.327, 5.545, 0.193], [0.363, 4.611, 4.331], [6.581, 7.502, 9.374], [7.099, 1.936, 6.523], [1.524, 0.997, 10.207], [3.416, 6.294, 5.499], [2.166, 7.778, 7.755], [8.113, 6.298, 0.659], [3.622, 5.459, 8.33], [2.371, 3.306, 4.035], [2.355, 9.6, 1.325], [5.364, 7.176, 7.273], [5.913, 5.618, 3.085], [0.221, 8.837, 6.768], [8.846, 5.066, 9.198], [1.831, 4.177, 6.716], [6.107, 7.763, 4.775], [1.198, 2.389, 8.199], [6.305, 2.044, 10.07], [0.798, 3.753, 0.131], [5.255, 0.507, 8.217], [9.652, 0.358, 2.016], [0.95, 7.449, 3.793], [3.308, 7.229, 1.783], [0.664, 3.265, 2.431], [3.094, 2.142, 7.001], [4.876, 10.082, 0.42], [4.913, 3.869, 4.431], [3.766, 4.477, 2.091], [9.647, 1.154, 6.498], [4.883, 0.78, 5.512], [9.956, 7.138, 9.661]], "Si": [[3.828, 3.418, 3.284], [5.094, 0.995, 9.742], [8.655, 0.484, 0.755], [8.591, 2.296, 6.001]]}}, "structure_relaxed_by_dft": {"cubic_cell_side_angstrom": 10.319, "positions_angstrom": {"Al": [[7.231, 7.963, 0.723], [5.194, 6.079, 8.735], [2.588, 5.73, 6.922], [6.219, 0.48, 6.766], [0.315, 2.297, 9.718], [9.536, 8.195, 3.236], [8.064, 4.964, 7.567], [2.588, 1.354, 8.713], [6.902, 7.914, 7.737], [7.454, 6.655, 5.235], [4.07, 8.949, 1.549], [1.624, 7.022, 2.239], [4.588, 7.517, 5.747], [3.228, 0.534, 6.092], [7.014, 4.935, 10.217], [5.164, 0.681, 3.769], [0.204, 10.213, 5.614], [4.735, 6.04, 1.811], [6.299, 8.675, 3.227], [0.252, 6.233, 4.867], [8.505, 0.672, 3.416]], "B": [[7.034, 2.401, 0.835], [9.051, 6.154, 9.976], [2.85, 8.91, 7.406], [1.126, 3.756, 3.66], [1.532, 10.034, 0.365], [5.837, 4.86, 4.21], [0.931, 7.752, 7.036], [0.831, 4.204, 1.403], [1.983, 2.995, 7.169], [0.087, 8.096, 0.222]], "Na": [[1.705, 0.973, 2.873], [9.12, 10.033, 8.225], [5.218, 3.426, 6.765], [3.277, 4.177, 10.192], [8.536, 4.197, 3.153]], "O": [[8.956, 6.806, 4.368], [7.241, 9.418, 7.01], [1.801, 0.384, 5.126], [4.306, 1.916, 2.898], [4.569, 9.442, 3.201], [0.136, 7.908, 1.578], [7.912, 8.338, 2.478], [6.832, 0.078, 3.718], [2.557, 10.132, 7.9], [0.654, 9.202, 9.986], [7.969, 6.659, 6.949], [8.123, 9.419, 0.089], [7.548, 1.368, 1.62], [3.667, 8.978, 6.306], [6.769, 5.042, 5.202], [9.51, 9.694, 4.261], [3.817, 2.016, 9.711], [9.153, 1.441, 9.838], [0.767, 6.481, 6.543], [6.493, 4.786, 8.43], [8.658, 2.189, 4.33], [8.879, 3.782, 6.606], [1.102, 5.478, 1.697], [5.664, 7.834, 1.651], [7.383, 3.677, 1.07], [5.325, 5.531, 0.194], [0.368, 4.612, 4.34], [6.59, 7.479, 9.387], [7.11, 1.935, 6.514], [1.503, 1.018, 10.207], [3.407, 6.313, 5.495], [2.167, 7.765, 7.758], [8.116, 6.286, 0.677], [3.615, 5.436, 8.316], [2.358, 3.273, 4.013], [2.37, 9.621, 1.32], [5.357, 7.174, 7.285], [5.921, 5.6, 3.078], [0.234, 8.843, 6.756], [8.829, 5.059, 9.2], [1.84, 4.178, 6.672], [6.106, 7.756, 4.78], [1.2, 2.425, 8.203], [6.303, 2.028, 10.082], [0.77, 3.769, 0.13], [5.244, 0.537, 8.197], [9.681, 0.372, 1.991], [0.948, 7.455, 3.804], [3.308, 7.229, 1.783], [0.629, 3.265, 2.429], [3.08, 2.126, 6.991], [4.879, 10.055, 0.393], [4.892, 3.883, 4.45], [3.749, 4.495, 2.105], [9.666, 1.157, 6.484], [4.893, 0.773, 5.512], [9.951, 7.137, 9.668]], "Si": [[3.826, 3.417, 3.287], [5.087, 0.993, 9.735], [8.671, 0.471, 0.734], [8.603, 2.299, 5.987]]}}, "run_times": ["melt and quench on the learned potential PET-MAD-S 1.6 (with VASP's single points, to correct its pressure), 6 runs (97 to 102 atoms): 5,121 to 8,790 s each on 4 vCPUs (AMD EPYC).", "r²SCAN+rVV10 relaxation in VASP, 6 runs (97 to 102 atoms): 332 to 1,065 s each on 16 vCPUs (AMD EPYC, Intel Xeon).", "r²SCAN response to a field in VASP, 4 runs (97 to 102 atoms): 527 to 1,454 s each on 16 vCPUs (AMD EPYC, Intel Xeon).", "r²SCAN+rVV10 force constants in VASP, 4 runs (97 to 102 atoms): 799 to 1,468 s each on 16 vCPUs (AMD EPYC).", "r²SCAN+rVV10 elastic constants in VASP, 6 runs (97 to 102 atoms): 1,076 to 2,509 s each on 16 vCPUs (AMD EPYC, Intel Xeon).", "HSE06 levels in VASP, 4 runs (97 to 102 atoms): 78 to 185 s each on 16 vCPUs (Intel Xeon).", "r²SCAN optical spectrum in VASP, 4 runs (97 to 102 atoms): 510 to 1,225 s each on 16 vCPUs (AMD EPYC, Intel Xeon)."]}